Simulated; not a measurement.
{"formula": "Ti6Co5Zn", "space_group": "Immm", "property": "electric field gradients and quadrupole couplings", "method": {"name": "r²SCAN", "program": "dft", "known_error": "In our tests on 74 crystals, none a known magnet or with a U, 83 quadrupole couplings lay typically 10% from the measured ones, but small ones can be far off, and in four salts with nearly degenerate d orbitals Fe's Mössbauer splittings were mostly 1.6 to 3 times too large."}, "notes": ["The gradients are for atoms at rest. Vzz is the tensor's principal value of largest size. A coupling is the size of eQVzz/h, for the isotope's tabulated quadrupole moment Q (Stone, IAEA, INDC(NDS)-0833, 2021). A site's number counts its element's sites in the structure's order.", "The gradients are those of the magnetic state, whose order, uneven filling of the orbitals or slight distortion can give a site a gradient or an asymmetry that the structure's symmetry forbids. Where it makes a site's atoms differ, the largest is given. An NQR line leaves out the hyperfine field of that order, which would split it.", "The remaining notes are on the crystal's structure and ground state.", "r²SCAN puts the magnetic metals Cr, Fe and Co too low in energy beside many of their compounds, so one that has been made can seem unstable, most of all where that element is among its competing phases.", "r²SCAN can give a metal moments that are too large, or that the real one lacks, and can choose the wrong order."], "caution": "Some of these results are doubtful; see the notes after them.", "values": {"sites": {"Ti1": {"Vzz_1e21_V_per_m2": 0.73, "asymmetry": 0.95, "isotope": "49Ti", "quadrupole_coupling_size_MHz": 4.38, "highest_NQR_line_MHz": 0.847}, "Ti2": {"Vzz_1e21_V_per_m2": 0.67, "asymmetry": 0.12, "isotope": "49Ti", "quadrupole_coupling_size_MHz": 3.99, "highest_NQR_line_MHz": 0.854}, "Co1": {"Vzz_1e21_V_per_m2": 0.54, "asymmetry": 0.63, "Vzz_axis": "along a", "isotope": "59Co", "quadrupole_coupling_size_MHz": 5.53, "highest_NQR_line_MHz": 1.14}, "Co2": {"Vzz_1e21_V_per_m2": 0.25, "asymmetry": 0.09, "Vzz_axis": "along c", "isotope": "59Co", "quadrupole_coupling_size_MHz": 2.54, "highest_NQR_line_MHz": 0.544}, "Co3": {"Vzz_1e21_V_per_m2": -0.34, "asymmetry": 0.4, "Vzz_axis": "along a", "isotope": "59Co", "quadrupole_coupling_size_MHz": 3.5, "highest_NQR_line_MHz": 0.737}, "Zn": {"Vzz_1e21_V_per_m2": -0.45, "asymmetry": 0.34, "isotope": "67Zn", "quadrupole_coupling_size_MHz": 1.33, "highest_NQR_line_MHz": 0.39}}}, "structure": {"cell": {"a": 4.258, "b": 6.04, "c": 12.772}, "sites": [["Ti", "4g", 0, 0.2426, 0], ["Ti", "8l", 0, 0.253, 0.3307], ["Co", "2b", 0, 0.5, 0.5], ["Co", "4i", 0, 0, 0.1672], ["Co", "4j", 0.5, 0, 0.3358], ["Zn", "2c", 0.5, 0.5, 0]], "relaxed_in": "r²SCAN", "starting_structure": "a calculated one from the Alexandria database"}, "ground_state": {"method": "r²SCAN", "program": "dft", "energy_above_hull_meV_per_atom": 32, "magnetic_order": "ferromagnetic"}, "notes_on_the_results": {"notes": ["At Co2, a coarser mesh of k-points changes the gradient by 11%.", "At Co3, a coarser mesh of k-points changes the gradient by 8%.", "By Löwdin's projections, Co1's d orbitals hold 7.77 electrons, and dxy + dx²−y² − (dxz + dyz)/2 − dz² is 0.00, with z along the axis of Vzz; Co2's d orbitals hold 7.78 electrons, and dxy + dx²−y² − (dxz + dyz)/2 − dz² is 0.00, with z along the axis of Vzz; Co3's d orbitals hold 7.77 electrons, and dxy + dx²−y² − (dxz + dyz)/2 − dz² is 0.00, with z along the axis of Vzz. These counts move charge from anions to cations, so they compare only between sites with like neighbours, and to about 0.03 electron. A positive imbalance makes Vzz more positive, but uneven p orbitals, which aren't counted, often outweigh it.", "At Ti1, Ti2 and Zn, a coarser mesh of k-points may change the gradient by up to a quarter, or by 0.04 × 10²¹ V/m² where it is small.", "Where the asymmetry is near 1, Vzz's sign and axis say little."]}, "run_times": {"this_property": ["r²SCAN single point with electric field gradients, 2 runs (12 atoms, spin-polarised): 27 s (540 k-points) and 84 s (1,125 k-points) on 16 vCPUs.", "r²SCAN single point (12 atoms, 576 k-points, spin-polarised): 25 s on 16 vCPUs (AMD EPYC).", "Together these used 36 vCPU-minutes."]}}